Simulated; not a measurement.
{"formula": "TlInS2", "space_group": "R-3m", "property": "lattice thermal conductivity", "of": {"temperature_K": 300}, "method": {"name": "the phonons' Boltzmann equation with three-phonon, four-phonon and isotope scattering, and wave-like tunnelling between branches, on forces from r²SCAN", "program": "The DFT code, phono3py 4.13 and FourPhonon 1.3, with our own scripts for the force constants", "known_error": "In our tests near 300 K, some in PBEsol, crystals that were too anharmonic for this method or had imaginary modes came out at 0.3 to 4 times the measured value."}, "notes": ["Wavevectors q are in the reciprocal axes of the conventional cell.", "The vibrations are calculated without spin–orbit coupling, which can shift them with such heavy atoms.", "The remaining notes are on the crystal's structure and ground state.", "The measured crystal that matches it was made under high pressure, and may be only metastable at normal pressure."], "caution": "Some of these results are doubtful; see the notes after them.", "values": {"conductivity_W_per_m_K": null}, "structure": {"cell": {"a": 3.871, "c": 22.428}, "sites": [["Tl", "3a", 0, 0, 0], ["In", "3b", 0, 0, 0.5], ["S", "6c", 0, 0, 0.2307]], "relaxed_in": "r²SCAN", "starting_structure": "a measured one from the Crystallography Open Database"}, "ground_state": {"method": "r²SCAN", "program": "dft", "energy_above_hull_meV_per_atom": 0, "magnetic_order": "none"}, "notes_on_the_results": {"notes": ["The conductivity isn't settled, since at 300 K the calculated widths of its phonons are on average 9.9% of their frequencies, and we trust this perturbation theory only up to 8%. Without four-phonon scattering, whose calculated rates are unsure once they are so high, the mean width would be 4.8%. The fitted force constants give no imaginary phonon.", "The solution itself came to 1.07 W/(m K), as a mean over directions. That and the figures below may be far off, and count as no values. In our tests, crystals that were too anharmonic mostly came out at 0.4 to 0.9 times their measured conductivities, but CuI at 4 times. The force constants were fitted to the forces in 108 randomly displaced supercells, with Born charges found by perturbation theory with r²SCAN.", "By direction, the solution came to 1.21 W/(m K) in the plane of a and b, and 0.78 along c.", "The heat capacity is 1.62 MJ/(m³ K). In displacements as large as classical thermal motion's, the cubic forces are 22% of the harmonic ones. The strongest bonds set that figure, which says little of a loosely held atom. Over all the modes, most of which carry little heat, the phonons' widths are on average 9.9% of their frequencies, and would be 4.8% without four-phonon scattering. Four-phonon collisions make 22% of the scattering of those that carry the heat.", "Half of the heat is carried by phonons below 88 cm⁻¹, and nine tenths below 200, in a spectrum that reaches 284. Half is carried by free paths of over 2.3 nm, in modes that hold 8.6% of the heat capacity. Half is carried by phonons that are faster than 1.8 km/s, and half by those that live longer than 1.3 ps. These medians follow whichever modes still carry the heat, so more scattering can raise them.", "By frequency, in steps of 25 cm⁻¹ from zero, the shares of the heat are 22, 13, 7, 16, 11, 5, 9, 8 and 6%, with 4% above 225. By branch, counted from the lowest at each wavevector, the first 6 carry 8, 11, 16, 3, 13 and 21%, and the other 6 together 28%.", "These are the 8 modes with the largest shares of the heat on this mesh of 3,969 wavevectors, each with its number of equivalent wavevectors, its frequency, speed and lifetime, and their joint share: branch 3 at q = (1/21, 0, 0), ×6, 17 cm⁻¹, 3.4 km/s, 26 ps, 3.7%; branch 2 at q = (1/21, 0, 0), ×6, 9 cm⁻¹, 1.9 km/s, 64 ps, 2.8%; branch 3 at q = (0, 0, 1/3), ×2, 18 cm⁻¹, 3.6 km/s, 32 ps, 2.0%; branch 1 at q = (0, 1/21, 1/3), ×6, 13 cm⁻¹, 1.8 km/s, 39 ps, 1.5%; branch 2 at q = (1/21, 0, 1/3), ×6, 13 cm⁻¹, 1.8 km/s, 35 ps, 1.3%; branch 3 at q = (0, 1/21, 1/3), ×6, 23 cm⁻¹, 3.1 km/s, 9.1 ps, 1.0%; branch 1 at q = (1/21, 1/21, 1/3), ×12, 17 cm⁻¹, 1.6 km/s, 14 ps, 0.7%; branch 2 at q = (1/21, 1/21, 1/3), ×12, 18 cm⁻¹, 1.7 km/s, 13 ps, 0.7%. The modes nearest Γ also stand for the longer waves that the mesh misses, so their shares, and those of the lowest frequencies, depend on the mesh. The four-phonon rates are sampled at random, so the lifetime and share of a mode that is scattered mostly that way can be far off.", "It would be 34% higher without four-phonon scattering, the same with one isotope of each element, and 1% higher by relaxation times. Tunnelling between modes gives 16% of it, or 0.17 W/(m K), which is left out of the shares of the heat above. Our own correction for the longest sound waves, which phono3py's mesh samples poorly, gives 5% of the conductivity. In grains of 100 nm, whose walls scatter every phonon, it is 0.97 W/(m K), or 91% as much. That includes 0.17 W/(m K) of tunnelling, which was calculated again with the walls' scattering added to the modes' widths. Of the heat in those grains, tunnelling aside, half is carried below 95 cm⁻¹ and nine tenths below 204, and the lowest three branches carry 29%. With tunnelling, the conductivity within such a grain is 1.11 W/(m K) along a, 1.11 along b and 0.69 along c. Tunnelling isn't calculated again for the mean values without four-phonon scattering and with one isotope of each element, but is held at 0.17 W/(m K).", "By the fitted force constants, the lowest optical mode at Γ is 43 cm⁻¹, moving the atoms mostly perpendicular to c, with 47% of its kinetic energy on Tl, 37% on In and 17% on S; and the lowest mode of the waves that double the cell, at q = (0, 1/2, 1), is 25 cm⁻¹, moving the atoms mostly along c, with 99% of its kinetic energy on Tl. Under 40 cm⁻¹ the fit can be off by tens of cm⁻¹, and can hide a weak instability. A mode can be low because its atoms are heavy, so these shares needn't show which atom is held most loosely.", "At 300 K its phonons are strongly damped. Heat then also shifts their frequencies, which is left out, and can change the value by a third or more.", "A separate calculation of its harmonic spectrum, by frozen waves, found no imaginary mode at its own wavevectors.", "The remaining notes are on the crystal's structure and ground state.", "Without spin–orbit coupling, a narrow gap in r²SCAN of a compound of Sb, Te, Hg or Tl can be too wide as well as too narrow."]}, "run_times": {"this_property": ["Drawing of randomly displaced supercells: 1 s on 4 vCPUs (AMD EPYC).", "r²SCAN single point, 28 runs: from 6 s (32 atoms, 12 k-points) to 15 s (32 atoms, 24 k-points) on 16 vCPUs (AMD EPYC), summing to 4.2 min.", "r²SCAN single point, 84 runs: from 9 s (16 atoms, 18 k-points) to 22 s (24 atoms, 20 k-points) on 4 vCPUs (AMD EPYC), summing to 21 min.", "r²SCAN DFPT permittivity and Born charges with their ground state (4 atoms, 196 k-points, 784-point k-mesh for the density and further k-points of its own for the field's response): 41 s on 4 vCPUs (AMD EPYC).", "phono3py and FourPhonon, phonon Boltzmann transport with three-phonon scattering and randomly sampled four-phonon processes, after a fit of force constants to given forces (4 atoms, 3,969 three-phonon q-points): 4.6 min on 16 vCPUs (AMD EPYC).", "Together these used 3.8 vCPU-hours."]}}